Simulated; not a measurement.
{"material": "amorphous SiO₂/largely crystalline HfO₂ with an oxide layer of 50% Be and 50% Ho, at 10.9×10¹⁴ cations/cm²", "family": "thinner and thicker dipole layers between amorphous silica and largely crystalline hafnia", "design": {"dopant": "Ho", "codopant": "Be", "share": 50, "cations": 12}, "added_cations_1e14_per_cm2": {"Be": 5.44, "Ho": 5.44}, "method": "Learned potentials made this structure. NEP89 quenched the two films, and PET-MAD relaxed them, and then, with every mass set to 25 u, melted the middle of the stack at 5000 K, held it at 3200 K for 4.5 ps, cooled it to 1400 K in 9 ps and then to 100 K, and relaxed it. r²SCAN in our DFT code at 500 eV (PAW, Γ point, dipole correction) then relaxed it for up to 12 steps, towards 0.12 eV/Å. Atoms tagged 0 stayed where the potentials put them, and those tagged 2 moved as one body. The undoped stacks' and crystalline oxides' values were calculated beforehand in our DFT code, with the same PAW files. A threshold shift is the vacuum step of a blank, which is the same stack with a layer of HfO₂, less this stack's. The learned potential is poor for open 4f shells, so it melted Y in place of Ho, and only the DFT relaxation tells the two apart. There Ho is trivalent, with its 4f electrons held in the core, so their levels are left out of the gap. The blank's layer has as many cations as this one. What HSE06 adds to the blank is taken from a blank with eight. No cell was tested for whether bonds still join the silica to the hafnia.", "check_against_measurements": "At this dose the method failed its check. With La, Al and Y, mean shifts from the blank were 0.37 V off, where predicting no shift gives 0.29, though the three came out in the measured order. From the stack with no layer, which wasn't the check's zero, they were 0.20 V off. The measured values were interpolated or scaled from other doses, and the other elements and quantities are unchecked at this one. No measured shift was compared for Be. No measured shift was compared for Ho.", "limits": "There is no silicon channel, gate metal or fixed charge, and the layer was put at the interface by hand. The potentials have no explicit long-range electrostatics. PET-MAD's energies favour large dipoles more than r²SCAN's do, so it probably exaggerates differences between layers. The slab's free faces can set its gap. The melt's height is fixed by an assumed volume for each oxide, which the added thickness mostly repeats.", "note": "This is one small glass. Its step scatters from glass to glass by 0.6 to 1.2 V, depending on the layer, so only the mean of many is a prediction. A state's shares are as our DFT code divides it among the atoms, and another division would give other shares.", "caution": "Some of these results are doubtful; see the notes after them.", "zero_of_the_shifts": "The blank only adds HfO₂ to HfO₂, which should shift nothing, yet its vacuum step lies 0.41 ± 0.05 V from that of the stack with no layer, for an unknown cause. So the zero of these shifts is unsure by about that much, and those from the blank were mostly more negative than the measured ones. This layer's mean shift is negative from the blank and positive from the stack with no layer, so the calculation doesn't show which way it moves a threshold.", "threshold_shift_of_all_cells_V": {"mean": -0.375, "standard_error": 0.075, "cells": 128, "mean_from_the_stack_with_no_layer": 0.035}, "r2SCAN": {"vacuum_step_hafnia_less_silica_eV": -1.376, "slab_gap_eV": 4.301, "highest_filled_state_shares": {"Si": 0.0, "O": 0.95, "Hf": 0.04, "Be": 0.01, "Ho": 0.0}, "lowest_empty_state_shares": {"Si": 0.0, "O": 0.39, "Hf": 0.6, "Be": 0.0, "Ho": 0.0}, "threshold_shift_V": -0.852, "largest_force_left_eV_per_angstrom": 0.071, "dopants": {"Be": {"effective_coordination_number": 3.46, "oxygen_bond_angstrom": 1.605, "share_of_its_oxygens_on_Si": 0.33, "share_of_its_oxygens_on_Hf": 0.67}, "Ho": {"effective_coordination_number": 5.5, "oxygen_bond_angstrom": 2.276, "share_of_its_oxygens_on_Si": 0.48, "share_of_its_oxygens_on_Hf": 0.63}}, "Si_O_Si_bridges": 41, "oxygens_on_one_Si": 14, "O_O_bonds": 0}, "structure_from_the_learned_potentials": {"cell_angstrom": [10.5, 10.5, 30.0], "elements": "Si O O O O O O Si O Si O O Si O Si Si O O O O O O O Si O Si Si Si O Si O O Si O Si O O O Si Si O O O O O O Si Si O O O O O O Si Si O O O O O Si Si O O O O Si O Si O Si O Hf Hf O Hf Hf Hf O O Hf Hf O O Hf Hf O Hf O O O O O O O Hf O Hf Hf O O O Hf O O O O O O Hf O O Hf O O O Hf O O O Hf O O O Hf O Hf O O O O O O O Hf Hf O Hf Hf O O O O Be O O O O Ho Ho O Ho O O Be Ho Be Be Ho O O Be O O O Be Ho O O O", "tags": "000101010101000101100110101010011100000101101001111000110010110010111110122221212221221211212122211112212211221111111222222112211121212112212111111111111111111111111111111", "positions_angstrom": [[4.192, 7.309, 6.588], [10.113, 2.678, 7.264], [5.676, 0.878, 5.466], [5.522, 2.665, 12.18], [7.445, 2.252, 6.972], [3.932, 7.74, 12.338], [2.158, 2.069, 6.743], [5.268, 8.748, 12.123], [2.629, 6.923, 6.361], [0.372, 2.245, 12.506], [1.363, 6.406, 8.689], [2.064, 6.515, 11.142], [7.486, 5.762, 8.923], [6.693, 7.176, 8.81], [5.198, 10.013, 6.285], [8.688, 1.19, 10.755], [8.448, 8.192, 6.722], [7.649, 5.345, 10.464], [8.432, 7.782, 11.204], [10.499, 6.681, 6.321], [5.989, 3.708, 5.598], [3.932, 5.007, 12.489], [0.164, 8.244, 9.993], [3.377, 1.341, 7.539], [3.93, 7.653, 17.228], [1.363, 6.176, 7.061], [9.212, 2.41, 16.354], [5.959, 2.256, 6.349], [6.947, 1.278, 13.857], [1.162, 3.162, 7.425], [6.44, 9.789, 7.307], [9.285, 6.156, 16.024], [0.784, 6.734, 10.162], [9.517, 10.316, 11.076], [8.837, 1.728, 7.569], [5.156, 6.067, 6.229], [8.263, 9.516, 9.125], [6.666, 4.734, 7.969], [5.213, 7.354, 9.426], [9.421, 7.532, 16.836], [4.788, 8.552, 5.682], [3.501, 3.112, 10.724], [4.574, 6.138, 10.272], [4.737, 2.256, 7.449], [7.151, 0.912, 11.207], [1.644, 3.34, 8.98], [6.424, 5.077, 6.375], [6.167, 1.182, 12.451], [8.05, 1.995, 17.433], [3.331, 2.612, 13.459], [9.4, 2.261, 11.763], [8.926, 6.031, 8.239], [8.643, 1.626, 9.177], [3.774, 10.405, 6.955], [4.054, 3.368, 12.215], [8.648, 6.167, 11.499], [4.245, 7.67, 8.186], [7.83, 5.786, 5.874], [5.458, 8.574, 10.515], [1.404, 4.589, 6.738], [9.679, 0.921, 15.835], [9.208, 8.916, 10.333], [8.938, 6.659, 6.729], [8.978, 0.225, 6.957], [0.094, 3.13, 16.838], [2.813, 1.052, 9.036], [10.154, 5.847, 10.922], [2.31, 2.292, 10.012], [1.374, 1.829, 11.236], [3.596, 6.326, 11.56], [6.269, 8.376, 13.294], [8.029, 9.513, 7.515], [9.492, 10.177, 18.787], [9.519, 1.44, 24.107], [4.271, 9.274, 23.006], [0.772, 7.835, 24.53], [6.02, 1.438, 24.107], [0.815, 2.915, 18.875], [9.519, 6.69, 24.106], [4.192, 9.465, 20.946], [2.521, 8.157, 22.714], [7.769, 9.276, 23.009], [2.52, 6.686, 24.103], [4.41, 4.462, 20.689], [0.767, 5.394, 24.472], [0.77, 4.023, 23.004], [9.524, 5.055, 20.394], [7.765, 5.396, 24.479], [2.424, 0.092, 20.269], [8.113, 6.606, 20.101], [7.771, 2.589, 24.533], [9.341, 2.82, 19.526], [6.02, 2.909, 22.718], [4.244, 0.94, 15.122], [7.771, 7.838, 24.534], [4.269, 7.835, 24.532], [7.768, 4.026, 23.007], [1.785, 1.132, 18.374], [9.333, 8.232, 19.879], [6.031, 7.506, 17.603], [7.884, 9.38, 20.858], [2.52, 2.906, 22.712], [4.268, 2.586, 24.532], [5.968, 10.35, 20.347], [7.765, 0.147, 24.482], [9.508, 0.187, 22.522], [6.05, 3.63, 14.863], [0.237, 5.04, 18.676], [0.772, 2.585, 24.531], [2.515, 0.182, 22.521], [2.544, 5.219, 20.421], [5.072, 7.118, 19.42], [1.613, 6.75, 15.173], [4.272, 2.964, 15.359], [0.092, 7.649, 18.028], [2.667, 3.791, 18.957], [6.677, 5.713, 17.964], [0.77, 9.273, 23.005], [9.519, 8.161, 22.718], [6.015, 0.186, 22.522], [0.767, 0.144, 24.474], [4.27, 4.024, 23.005], [2.516, 5.432, 22.52], [7.433, 1.287, 20.032], [3.969, 8.724, 14.805], [6.02, 6.687, 24.106], [6.014, 5.435, 22.52], [6.336, 5.444, 19.958], [0.844, 1.573, 20.551], [2.784, 9.298, 18.689], [4.27, 0.144, 24.477], [2.39, 6.688, 19.173], [6.021, 8.16, 22.718], [4.311, 1.236, 20.051], [9.508, 5.436, 22.521], [4.501, 2.888, 19.053], [9.455, 0.829, 20.497], [9.52, 2.911, 22.718], [2.52, 1.437, 24.105], [3.508, 6.822, 15.469], [4.27, 5.393, 24.476], [0.554, 9.513, 20.772], [7.752, 4.284, 20.968], [0.868, 4.159, 20.924], [7.709, 2.524, 19.015], [5.962, 9.697, 18.455], [8.324, 5.752, 13.001], [4.504, 2.2, 17.23], [8.522, 3.273, 15.147], [2.94, 0.113, 13.75], [7.45, 5.436, 14.912], [9.633, 8.915, 16.054], [0.877, 9.816, 17.451], [4.969, 10.432, 12.358], [0.154, 6.814, 20.425], [0.395, 0.526, 14.921], [4.268, 10.126, 16.819], [5.682, 8.39, 14.762], [7.191, 2.602, 14.544], [0.798, 4.772, 15.171], [0.604, 3.589, 13.362], [0.694, 0.953, 13.488], [0.805, 6.522, 18.912], [1.674, 10.366, 15.548], [3.144, 4.632, 15.628], [8.127, 7.991, 17.82], [3.505, 7.75, 18.822], [7.96, 10.202, 16.956], [5.736, 6.768, 15.491], [6.219, 9.194, 16.044], [6.362, 3.492, 19.084]]}, "structure_after_r2SCAN": {"cell_angstrom": [10.5, 10.5, 30.0], "elements": "Si O O O O O O Si O Si O O Si O Si Si O O O O O O O Si O Si Si Si O Si O O Si O Si O O O Si Si O O O O O O Si Si O O O O O O Si Si O O O O O Si Si O O O O Si O Si O Si O Hf Hf O Hf Hf Hf O O Hf Hf O O Hf Hf O Hf O O O O O O O Hf O Hf Hf O O O Hf O O O O O O Hf O O Hf O O O Hf O O O Hf O O O Hf O Hf O O O O O O O Hf Hf O Hf Hf O O O O Be O O O O Ho Ho O Ho O O Be Ho Be Be Ho O O Be O O O Be Ho O O O", "tags": "000101010101000101100110101010011100000101101001111000110010110010111110122221212221221211212122211112212211221111111222222112211121212112212111111111111111111111111111111", "positions_angstrom": [[4.192, 7.309, 6.588], [10.113, 2.678, 7.264], [5.676, 0.878, 5.466], [5.524, 2.678, 12.114], [7.445, 2.252, 6.972], [3.977, 7.688, 12.316], [2.158, 2.069, 6.743], [5.228, 8.801, 12.047], [2.629, 6.923, 6.361], [0.342, 2.318, 12.441], [1.363, 6.406, 8.689], [2.062, 6.54, 11.125], [7.486, 5.762, 8.923], [6.693, 7.176, 8.81], [5.198, 10.013, 6.285], [8.67, 1.187, 10.745], [8.448, 8.192, 6.722], [7.642, 5.34, 10.459], [8.42, 7.778, 11.184], [10.499, 6.681, 6.321], [5.989, 3.708, 5.598], [3.929, 5.005, 12.433], [0.159, 8.254, 9.994], [3.377, 1.341, 7.539], [3.865, 7.639, 16.925], [1.363, 6.176, 7.061], [9.142, 2.38, 16.128], [5.959, 2.256, 6.349], [6.858, 1.265, 13.819], [1.162, 3.162, 7.425], [6.44, 9.789, 7.307], [9.272, 6.126, 15.836], [0.769, 6.741, 10.154], [9.503, 10.318, 11.085], [8.837, 1.728, 7.569], [5.156, 6.067, 6.229], [8.263, 9.516, 9.125], [6.666, 4.734, 7.969], [5.213, 7.354, 9.426], [9.367, 7.53, 16.596], [4.788, 8.552, 5.682], [3.551, 3.135, 10.617], [4.584, 6.117, 10.236], [4.737, 2.256, 7.449], [7.136, 0.892, 11.182], [1.644, 3.34, 8.98], [6.424, 5.077, 6.375], [6.119, 1.176, 12.394], [7.961, 1.943, 17.178], [3.258, 2.629, 13.298], [9.373, 2.298, 11.708], [8.926, 6.031, 8.239], [8.643, 1.626, 9.177], [3.774, 10.405, 6.955], [4.061, 3.379, 12.118], [8.633, 6.167, 11.494], [4.245, 7.67, 8.186], [7.83, 5.786, 5.874], [5.385, 8.619, 10.446], [1.404, 4.589, 6.738], [9.627, 0.893, 15.639], [9.2, 8.918, 10.335], [8.938, 6.659, 6.729], [8.978, 0.225, 6.957], [0.016, 3.107, 16.613], [2.813, 1.052, 9.036], [10.143, 5.852, 10.913], [2.328, 2.304, 9.988], [1.384, 1.888, 11.208], [3.598, 6.314, 11.506], [6.313, 8.493, 13.142], [8.029, 9.513, 7.515], [9.423, 10.145, 18.51], [9.446, 1.374, 23.795], [4.198, 9.207, 22.694], [0.7, 7.768, 24.218], [5.947, 1.372, 23.795], [0.756, 2.851, 18.619], [9.446, 6.623, 23.794], [4.116, 9.382, 20.633], [2.448, 8.091, 22.401], [7.696, 9.21, 22.697], [2.448, 6.62, 23.791], [4.336, 4.444, 20.386], [0.694, 5.327, 24.16], [0.697, 3.956, 22.692], [9.461, 5.007, 20.084], [7.692, 5.33, 24.167], [2.353, 0.032, 19.978], [8.069, 6.558, 19.77], [7.698, 2.522, 24.221], [9.264, 2.781, 19.237], [5.948, 2.842, 22.406], [4.134, 0.99, 14.924], [7.699, 7.771, 24.221], [4.197, 7.768, 24.22], [7.696, 3.96, 22.695], [1.713, 1.078, 18.112], [9.303, 8.194, 19.627], [5.962, 7.516, 17.304], [7.817, 9.336, 20.555], [2.448, 2.84, 22.4], [4.195, 2.519, 24.219], [5.887, 10.292, 20.058], [7.692, 0.081, 24.17], [9.435, 0.121, 22.21], [5.941, 3.658, 14.751], [0.223, 5.015, 18.385], [0.7, 2.518, 24.219], [2.443, 0.116, 22.209], [2.455, 5.187, 20.105], [5.033, 7.051, 19.097], [1.553, 6.826, 14.939], [4.154, 3.0, 15.21], [0.025, 7.638, 17.793], [2.598, 3.729, 18.69], [6.66, 5.699, 17.565], [0.698, 9.206, 22.693], [9.446, 8.095, 22.406], [5.943, 0.12, 22.209], [0.694, 0.078, 24.162], [4.197, 3.958, 22.692], [2.444, 5.366, 22.208], [7.325, 1.261, 19.748], [3.929, 8.82, 14.59], [5.948, 6.62, 23.794], [5.941, 5.369, 22.208], [6.296, 5.405, 19.588], [0.754, 1.505, 20.28], [2.711, 9.26, 18.381], [4.198, 0.077, 24.165], [2.333, 6.664, 18.865], [5.948, 8.093, 22.406], [4.232, 1.183, 19.815], [9.435, 5.37, 22.208], [4.427, 2.846, 18.85], [9.351, 0.799, 20.202], [9.447, 2.844, 22.406], [2.448, 1.371, 23.792], [3.449, 6.877, 15.134], [4.197, 5.326, 24.164], [0.488, 9.433, 20.471], [7.68, 4.244, 20.654], [0.798, 4.088, 20.622], [7.614, 2.482, 18.729], [5.874, 9.658, 18.186], [8.292, 5.761, 12.992], [4.38, 2.181, 17.034], [8.423, 3.269, 14.97], [2.849, 0.19, 13.556], [7.375, 5.402, 14.876], [9.587, 8.904, 15.804], [0.808, 9.779, 17.214], [4.887, 10.474, 12.246], [0.116, 6.749, 20.154], [0.346, 0.494, 14.758], [4.188, 10.114, 16.547], [5.67, 8.42, 14.562], [7.071, 2.624, 14.445], [0.72, 4.852, 15.069], [0.558, 3.658, 13.294], [0.657, 1.009, 13.377], [0.749, 6.497, 18.638], [1.629, 10.327, 15.349], [3.022, 4.674, 15.439], [8.058, 7.991, 17.537], [3.412, 7.729, 18.481], [7.92, 10.178, 16.693], [5.686, 6.815, 15.204], [6.165, 9.218, 15.824], [6.287, 3.474, 18.76]]}, "notes_on_the_results": {"known_limit": "Where our DFT code holds a lanthanide's 4f shell in the core, it uses pslibrary's PAW files with an added f projector. That projector was set by agreement with VASP, so a repeat in VASP isn't wholly independent. "}, "run_times": ["melt and quench of 2 cells with the learned potential PET-MAD, 64 runs (171 atoms): 2,297 to 5,352 s each on 4 vCPUs (AMD EPYC, Intel Xeon).", "r²SCAN relaxation in our DFT code, 128 runs (171 atoms): 134 to 730 s each on 16 vCPUs (AMD EPYC, Intel Xeon).", "HSE06 single point in our DFT code, 4 runs (171 atoms): 404 to 484 s each on 16 vCPUs (AMD EPYC)."]}